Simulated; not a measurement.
{"formula": "Fe2Pt3Zn", "space_group": "P4/mmm", "property": "Bader charges", "method": {"name": "r²SCAN, with Bader's analysis of the density", "program": "our DFT code", "known_error": "In our tests on over 100 crystals, our DFT code's and VASP's mean charges of an element differed by 0.01 e in the median, and by about 0.3 e at most, in perchlorates, where our DFT code's match a calculation with all the electrons."}, "notes": ["Sites are numbered by element in the order of the structure's list, and are given only where an element's atoms differ by 0.05 e or more.", "A Bader charge is not an oxidation state: in a salt it's usually smaller, and in an alloy it also counts how the atoms share the space.", "Our own script averages the atoms' charges, and gives any maximum of the density on a bond between two like atoms of a non-metal or metalloid to those atoms.", "Electrons between the atoms, as in an electride, count as an atom's unless the density has a maximum there.", "The values leave out spin–orbit coupling.", "The remaining notes are on the crystal's structure and ground state.", "r²SCAN puts the magnetic metals Cr, Fe and Co too low in energy beside many of their compounds, so one that has been made can seem unstable, most of all where that element is among its competing phases.", "r²SCAN can give a metal moments that are too large, or that the real one lacks, and can choose the wrong order."], "values": {"mean_charges_e": {"Fe": 0.81, "Pt": -0.75, "Zn": 0.62}, "charges_of_unlike_sites_e": {"Pt1": -0.8, "Pt2": -0.72}, "mean_basin_volumes_Å3": {"Fe": 10.0, "Pt": 17.9, "Zn": 10.2}}, "structure": {"cell": {"a": 2.773, "c": 10.923}, "sites": [["Fe", "2g", 0, 0, 0.1676], ["Pt", "1c", 0.5, 0.5, 0], ["Pt", "2h", 0.5, 0.5, 0.3335], ["Zn", "1b", 0, 0, 0.5]], "relaxed_in": "r²SCAN", "starting_structure": "a calculated one from the Alexandria database"}, "ground_state": {"method": "r²SCAN", "program": "our DFT code", "energy_above_hull_meV_per_atom": 5, "magnetic_order": "ferromagnetic"}, "run_times": {"this_property": ["Our DFT code, r²SCAN single point with Bader charges (6 atoms, 1,296 k-points, spin-polarised): 66 s on 4 vCPUs (AMD EPYC)."]}}